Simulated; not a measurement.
{"formula": "SrIn2As2", "space_group": "P6_3/mmc", "property": "infrared spectrum", "method": {"name": "r²SCAN+rVV10, from the harmonic vibrations at Γ and the Born charges, with the response to a field in r²SCAN", "program": "dft", "known_error": "In our tests of r²SCAN on 200 measured infrared and Raman lines of 41 crystals, half of the frequencies were within 1.6% and nine in ten within 7%, soft ones worst, but no intensity was compared with a measurement."}, "notes": ["By symmetry, the optical modes are 2A1g + 2E1g + 2E2g, seen in Raman spectra alone; 2A2u + 2E1u, seen in infrared spectra alone; and 2B1g + 3B2u + 3E2u, seen in neither.", "Only a few kinds of bond are examined in naming a mode's motion, so it may also stretch others.", "The lines are at their harmonic, transverse frequencies. Stability away from Γ wasn't calculated. Intensities are areas, averaged over directions and for a mole of the formula as it's written. A relative one has the largest as 100, and is null where symmetry forbids the line. Brackets give the direction of the field that is absorbed. Only the main shares of the kinetic energy are given."], "caution": "The crystal's structure or ground state is in some doubt; see the notes after the results.", "structure": {"cell": {"a": 4.229, "c": 18.13}, "sites": [["Sr", "2a", 0, 0, 0], ["In", "4f", "1/3", "2/3", 0.1733], ["As", "4f", "1/3", "2/3", 0.6087]], "relaxed_in": "r²SCAN+rVV10", "starting_structure": "a calculated one from the Materials Project"}, "values": {"infrared_active_lines": 4, "strongest_line_cm-1": null}, "ground_state": {"method": "r²SCAN+rVV10", "program": "dft", "energy_above_hull_meV_per_atom": 0, "magnetic_order": "none"}, "notes_on_the_results": {"notes": ["In r²SCAN+rVV10 the gap is only 0.10 eV, just under our limit of 0.1 eV, below which the response to a field may not be converged. So the spectrum's numbers are only as calculated, and none but the number of lines counts as a value.", "The Born charges, as means over directions and each element's atoms, are 2.72 for Sr, 1.98 for In and −3.34 for As. A line's dipole needn't follow from the mean Born charges, since their principal values run from 2.15 to 3.87 for Sr and from 1.34 to 2.30 for In.", "The highest longitudinal wave lies at 217 cm⁻¹.", "The remaining notes are on the crystal's structure and ground state.", "Learned potentials relaxed some other structures of this formula and put them higher, and DFT didn't calculate them, so one may still be lower.", "In r²SCAN+rVV10, a gap as narrow as this crystal's is often half the real one, or less."]}, "run_times": {"this_property": ["r²SCAN+rVV10 finite-difference Γ-point phonons with their ground state (10 atoms, 162 k-points): 35 s on 16 vCPUs (AMD EPYC).", "r²SCAN DFPT permittivity and Born charges with their ground state (10 atoms, 162 k-points, 243-point k-mesh for the density and further k-points of its own for the field's response): 65 s on 16 vCPUs (AMD EPYC).", "Together these used 27 vCPU-minutes."]}}